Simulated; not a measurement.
{"formula": "Pd4InAl3", "space_group": "R3", "property": "Bader charges", "method": {"name": "r²SCAN, with Bader's analysis of the density", "program": "our DFT code", "known_error": "In our tests on over 100 crystals, our DFT code's and VASP's mean charges of an element differed by 0.01 e in the median, and by about 0.3 e at most, in perchlorates, where our DFT code's match a calculation with all the electrons."}, "notes": ["Sites are numbered by element in the order of the structure's list, and are given only where an element's atoms differ by 0.05 e or more.", "A Bader charge is not an oxidation state: in a salt it's usually smaller, and in an alloy it also counts how the atoms share the space.", "Our own script averages the atoms' charges, and gives any maximum of the density on a bond between two like atoms of a non-metal or metalloid to those atoms.", "Electrons between the atoms, as in an electride, count as an atom's unless the density has a maximum there."], "structure": {"cell": {"a": 6.976, "c": 8.721}, "sites": [["Pd", "3a", 0, 0, 0], ["Pd", "9b", 0.0187, 0.7596, 0.4573], ["In", "3a", 0, 0, 0.6918], ["Al", "9b", 0.1082, 0.3987, 0.8972]], "relaxed_in": "r²SCAN", "starting_structure": "a calculated one from the Open Quantum Materials Database"}, "values": {"mean_charges_e": {"Pd": -1.43, "In": 0.56, "Al": 1.72}, "charges_of_unlike_sites_e": {"Pd1": -1.5, "Pd2": -1.41}, "mean_basin_volumes_Å3": {"Pd": 21.1, "In": 15.6, "Al": 7.5}}, "ground_state": {"method": "r²SCAN", "program": "our DFT code", "energy_above_hull_meV_per_atom": 44, "magnetic_order": "none"}, "run_times": {"this_property": ["Our DFT code, r²SCAN single point with Bader charges (8 atoms, 686 k-points): 41 s on 4 vCPUs (AMD EPYC)."]}}